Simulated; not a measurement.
{"material": "CuPd(110) on TiC(001) (rock salt structure)", "family": "metal films on conducting carbides and nitrides", "design": {"metal": "CuPd(110)", "substrate": "TiC(001)"}, "interface": "CuPd(110) on TiC(001) (rock salt structure)", "metal_structure": "caesium chloride", "model": "A clean film on a clean face, at 0 K. It is strained to a common cell with at least six of its atoms to a layer, and never to a smaller one or a multiple of that, even where the two lattices match, so it usually meets the face at many different sites. The work of adhesion is the work to part them, or twice the metal's surface energy if that is less. The contact angle follows from it by the Young–Dupré equation.", "method": "r²SCAN+rVV10 with PAW at 450 eV, in the DFT code. The learned potential PET-MAD searched for the face's reconstruction and the film's placing, and DFT relaxed the lowest that it found, with the ceramic's lower half held and the film's outer layers rigid. There is no dipole correction. Each material's crystal and surface energy, and an insulator's band edges, were calculated once beforehand, and aren't among this design's timed runs.", "check_against_measurements": {"summary": "The work of adhesion was compared with published wetting, mostly read at second hand (Samsonov 1980, Xiao 1996, Nicholas 1998, Frage 2002, and others). Nearly all is of liquid drops, whose works were divided by 0.78, the median ratio of the liquids' measured tensions to the calculated surface energies. Only six pairs on these crystals were scored, too few for a verdict. Changes between Ag, Cu, Co and Ni on TiN were 0.89 J/m² off, against 1.68 for predicting none. The one change of substrate was 2.7 J/m² off, against a single doubtful angle for Co on ZrN, so the least change is supported only for a change of metal. On TiN and TiC, Ag, Cu, Co and Sn came out 0.5 to 1.2 J/m² too high. Pairs that reacted in the laboratory or were disputed were left out, though some are allowed here, such as Co on TiC. The angle was not scored, and the height is unchecked. Those six are all on the rock salt structure. Two that were found later, Cu on Mo₂C and Ag on Ti₂SnC, were missed by 0.1 and 0.2 J/m². The second was calculated to wet fully, so its value is just twice silver's surface energy. The other structures are unchecked, as are films of Sb, Bi and compounds.", "properties": {"work of adhesion": {"bar": "missed, with an error in a change of 1.30 J/m² where at most 0.45 was allowed, on 4 independent changes where 8 were needed", "least_change_taken_as_resolved": "1.5 J/m²"}}}, "warnings": ["The film is perfectly ordered, and none of its elements is let gather at a face. Its contact angle is only formal."], "work_of_adhesion_J_per_m2": 2.73, "work_to_part_J_per_m2": 2.73, "work_to_part_before_sides_relax_J_per_m2": 3.1, "work_to_part_by_PET_MAD_J_per_m2": 2.29, "given_back_as_sides_relax_J_per_m2": {"film": 0.33, "ceramic": 0.04}, "contact_angle_degrees": 66, "metal_surface_energy_J_per_m2": 1.95, "ceramic_surface_energy_mean_of_both_faces_J_per_m2": 2.1, "first_layer_above_highest_ceramic_atom_angstrom": 2.06, "first_layer_to_nearest_ceramic_atom": {"Cu–C": {"least_angstrom": 1.98, "mean_angstrom": 2.3, "film_atoms": 3, "film_atoms_near_the_least": 2, "near_means_within_angstrom": 0.35}, "Cu–Ti": {"least_angstrom": 2.52, "mean_angstrom": 2.65, "film_atoms": 3, "film_atoms_near_the_least": 2, "near_means_within_angstrom": 0.35}, "Pd–C": {"least_angstrom": 2.11, "mean_angstrom": 2.49, "film_atoms": 3, "film_atoms_near_the_least": 2, "near_means_within_angstrom": 0.35}, "Pd–Ti": {"least_angstrom": 2.59, "mean_angstrom": 2.69, "film_atoms": 3, "film_atoms_near_the_least": 3, "near_means_within_angstrom": 0.35}}, "in_the_top_angstrom_of_a_cell_of_the_bare_face": "1 C and 1 Ti", "area_angstrom2": 37.3, "film_principal_strains": [0.0301, -0.0288], "angle_as_laid_between_film_shortest_in_plane_bond_and_face_shortest_repeat_degrees": 11.3, "k_mesh": [6, 3, 1], "crystals": ["CuPd is indexed in Pm-3m, with a = 2.966 Å, as DFT relaxed it. It started from the Crystallography Open Database's entry 9008813, which PET-MAD relaxed first."], "structure_relaxed_by_PET_MAD": {"cell_angstrom": [[3.055, 3.055, 0.0], [-6.111, 6.111, 0.0], [0.0, 0.0, 26.127]], "elements": ["C", "C", "C", "C", "Ti", "Ti", "Ti", "Ti", "C", "C", "C", "C", "Ti", "Ti", "Ti", "Ti", "C", "C", "C", "C", "Ti", "Ti", "Ti", "Ti", "C", "C", "C", "C", "Ti", "Ti", "Ti", "Ti", "Pd", "Pd", "Pd", "Cu", "Cu", "Cu", "Pd", "Pd", "Pd", "Cu", "Cu", "Cu", "Pd", "Pd", "Pd", "Cu", "Cu", "Cu", "Pd", "Pd", "Pd", "Cu", "Cu", "Cu"], "positions_angstrom": [[-1.527, 4.582, 5.5], [-1.527, 7.637, 5.5], [-4.583, 7.637, 5.5], [1.528, 4.582, 5.5], [-3.055, 3.055, 5.599], [-3.055, 6.11, 5.599], [-6.11, 6.11, 5.599], [0.0, 3.055, 5.599], [-3.055, 3.055, 7.687], [-3.055, 6.111, 7.687], [0.0, 0.0, 7.687], [0.0, 3.055, 7.687], [-1.528, 4.583, 7.687], [-4.583, 4.583, 7.687], [1.528, 1.528, 7.687], [-1.528, 1.528, 7.687], [-1.519, 4.575, 9.866], [-4.58, 4.581, 9.833], [1.524, 1.532, 9.841], [-1.53, 1.53, 9.88], [-3.048, 3.052, 9.85], [-3.051, 6.111, 9.814], [-0.006, 0.011, 9.834], [0.002, 3.058, 9.843], [-3.074, 3.082, 12.052], [-3.059, 6.123, 12.002], [0.017, -0.01, 12.002], [0.02, 3.04, 12.171], [-1.544, 4.606, 11.939], [-4.592, 4.598, 11.893], [-4.558, 7.618, 11.897], [-1.522, 1.524, 11.998], [1.429, 4.764, 14.572], [-0.484, 6.65, 14.142], [-2.727, 8.899, 14.118], [-1.042, 4.165, 14.375], [-3.113, 6.215, 13.997], [-5.363, 8.491, 14.108], [-0.042, 3.214, 16.474], [-2.16, 5.322, 16.337], [-4.148, 7.301, 16.194], [0.351, 5.847, 16.491], [-1.624, 7.83, 16.277], [-3.566, 9.763, 16.466], [1.635, 4.946, 18.529], [-0.402, 6.983, 18.529], [-2.439, 9.02, 18.529], [-0.911, 4.437, 18.529], [-2.948, 6.474, 18.529], [-4.985, 8.511, 18.529], [0.107, 3.418, 20.627], [-1.93, 5.455, 20.627], [-3.966, 7.492, 20.627], [0.617, 5.964, 20.627], [-1.42, 8.001, 20.627], [-3.457, 10.038, 20.627]]}, "structure_relaxed_by_DFT": {"cell_angstrom": [[3.055, 3.055, 0.0], [-6.111, 6.111, 0.0], [0.0, 0.0, 26.127]], "elements": ["C", "C", "C", "C", "Ti", "Ti", "Ti", "Ti", "C", "C", "C", "C", "Ti", "Ti", "Ti", "Ti", "C", "C", "C", "C", "Ti", "Ti", "Ti", "Ti", "C", "C", "C", "C", "Ti", "Ti", "Ti", "Ti", "Pd", "Pd", "Pd", "Cu", "Cu", "Cu", "Pd", "Pd", "Pd", "Cu", "Cu", "Cu", "Pd", "Pd", "Pd", "Cu", "Cu", "Cu", "Pd", "Pd", "Pd", "Cu", "Cu", "Cu"], "positions_angstrom": [[-1.527, 4.582, 5.5], [-1.527, 7.637, 5.5], [-4.583, 7.637, 5.5], [1.528, 4.582, 5.5], [-3.055, 3.055, 5.599], [-3.055, 6.11, 5.599], [-6.11, 6.11, 5.599], [0.0, 3.055, 5.599], [-3.055, 3.055, 7.687], [-3.055, 6.111, 7.687], [0.0, 0.0, 7.687], [0.0, 3.055, 7.687], [-1.528, 4.583, 7.687], [-4.583, 4.583, 7.687], [1.528, 1.528, 7.687], [-1.528, 1.528, 7.687], [-1.516, 4.573, 9.851], [-4.575, 4.577, 9.813], [1.529, 1.527, 9.823], [-1.526, 1.527, 9.86], [-3.046, 3.048, 9.834], [-3.047, 6.104, 9.807], [0.002, -0.0, 9.818], [0.005, 3.051, 9.824], [-3.062, 3.067, 12.048], [-3.052, 6.113, 11.995], [0.024, -0.019, 11.982], [0.028, 3.028, 12.137], [-1.535, 4.592, 11.943], [-4.586, 4.589, 11.882], [-4.552, 7.609, 11.896], [-1.51, 1.507, 11.976], [1.416, 4.8, 14.554], [-0.477, 6.661, 14.106], [-2.76, 8.939, 14.06], [-1.072, 4.22, 14.414], [-3.104, 6.22, 13.971], [-5.411, 8.56, 14.07], [-0.047, 3.226, 16.439], [-2.195, 5.353, 16.319], [-4.169, 7.319, 16.123], [0.32, 5.87, 16.454], [-1.643, 7.848, 16.214], [-3.574, 9.772, 16.42], [1.609, 4.951, 18.472], [-0.428, 6.988, 18.472], [-2.465, 9.025, 18.472], [-0.937, 4.442, 18.472], [-2.974, 6.478, 18.472], [-5.011, 8.515, 18.472], [0.081, 3.423, 20.57], [-1.956, 5.46, 20.57], [-3.993, 7.497, 20.57], [0.59, 5.969, 20.57], [-1.447, 8.006, 20.57], [-3.483, 10.043, 20.57]]}, "run_times": ["search of a film's placings with PET-MAD (56 atoms): 57 s on 16 vCPUs (AMD EPYC).", "r²SCAN+rVV10 relaxation of a slab, 5 runs (24 to 56 atoms): 28 to 93 s each on 16 vCPUs (AMD EPYC)."]}